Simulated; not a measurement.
{"formula": "YbNi4Cd", "space_group": "F-43m", "property": "magnetic moments under pressure", "method": {"name": "r²SCAN, from cells of slightly less and more volume with the shape and atoms relaxed, at 0 K", "program": "dft", "known_error": "In our tests of r²SCAN on three strongly magnetic metals, the net moment's fall with pressure was within 12% of the measured one in two of them, but three times too small in YFe₂, and in 29 crystals whose d ln m/d ln V was 1 or more, another meta-GGA found no magnetic order in half, and typically differed by a factor of two in the rest."}, "notes": ["The values leave out spin–orbit coupling.", "The remaining notes are on the crystal's structure and ground state.", "r²SCAN binds trivalent Yb too weakly, by about 0.6 eV for each Yb atom beyond its usual error, and divalent YbCl₂ by 0.4, in our tests against measurement. It also puts Yb's filled 4f levels too high, which narrows the gap of a compound of divalent Yb or closes it.", "r²SCAN can give a metal moments that are too large, or that the real one lacks, and can choose the wrong order."], "caution": "Some of these results are doubtful; see the notes after them.", "values": {"log_moment_slope_with_log_volume": null, "hydrostatic_bulk_modulus_GPa": null}, "structure": {"cell": {"a": 6.938}, "sites": [["Yb", "4a", 0, 0, 0], ["Ni", "16e", 0.6243, 0.6243, 0.6243], ["Cd", "4c", 0.25, 0.25, 0.25]], "relaxed_in": "r²SCAN", "starting_structure": "a calculated one from the Materials Project"}, "ground_state": {"method": "r²SCAN", "program": "dft", "energy_above_hull_meV_per_atom": 0, "magnetic_order": "antiferromagnetic"}, "notes_on_the_results": {"notes": ["The moments end in another state, even with no strain, so the numbers that follow may be far off, and don't count as results. With 2% less and more volume (steps of 0.02 in ln V), and the shape and atoms relaxed, in the same magnetic order, the pressure changes by +2.96 and −2.58 GPa, which is a bulk modulus of 139 GPa. The integral of the spin density's size, which is 0.34 μB per atom, changes by −1.87% when squeezed and by +5.96% when stretched, but some spins turn over, so no slope is given.", "Its elastic constants didn't settle whether the structure is mechanically stable, and these results are for it with its symmetry kept."]}, "run_times": {"this_property": ["r²SCAN relaxation in a fixed cell, with its SCF unconverged, 5 runs (12 atoms, 500 k-points, spin-polarised): 3.6 to 5.1 min each on 16 vCPUs (AMD EPYC), summing to 21 min.", "r²SCAN relaxation in a fixed cell, 5 runs (12 atoms, 500 k-points, spin-polarised): from 17 min (4 steps) to 20 min (5 steps) on 16 vCPUs (AMD EPYC), summing to 96 min.", "Together these used 31 vCPU-hours."]}}